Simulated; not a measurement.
{"material": "In₀.₁₈₇₅Ga₀.₈₁₂₅N/GaN on Mg₀.₃₁₂₅Zn₀.₆₈₇₅O(10−10)", "family": "junctions of wurtzite nitrides and oxides", "design": {"substrate": "Mg0.3125Zn0.6875O", "face": "10-10", "first": "In0.1875Ga0.8125N", "second": "GaN"}, "junction": "In₀.₁₈₇₅Ga₀.₈₁₂₅N/GaN on Mg₀.₃₁₂₅Zn₀.₆₈₇₅O(10−10)", "substrate": "Mg0.3125Zn0.6875O", "face": "10-10", "method": "VASP 6.6.1, with our DFT code for larger cells. Each layer is strained to the substrate's lattice and relaxed in r²SCAN+rVV10. Its band edges are HSE06's, plus the shift that spin–orbit coupling gives the valence edge in r²SCAN. A superlattice of the two, relaxed in r²SCAN, lines them up. An alloy's conduction edge is the centre of its lowest unfolded valley. For the first layer, our DFT code then relaxed the small cell and several random ones of 256 atoms in r²SCAN+rVV10, under the same strain, and calculated their levels in HSE06. The random cells' mean edges take the place of the small cell's. They are lined up with that cell by the mean potential at their atoms. The two programs' energies are matched at the small cell's highest filled and lowest empty levels, and our DFT code's unfolded weights are scaled to match VASP's in the small cell. The superlattice, the spin–orbit shift and the structures that are shown are the small cell's.", "check_against_measurements": {"summary": "Against ten measured wurtzite junctions, all with GaN or ZnO as one side, changes in the barrier for holes were worse than predicting none. That comes from ScAlN on GaN, which missed a second-hand value (Jin et al., 2020, as quoted by Lonergan et al., 2026) by 0.79 eV. Our DFT code gives the same barrier within 0.01, and the cause is unchecked. Scandium was left out of these rules after that was seen. The other nine missed by 0.07 on average, where their measured barriers average only 0.11 and none is over 0.25, so they miss the bar too. Of four barriers for electrons, two came out at about half the measured value, and one at over twice it. Larger barriers are unchecked, and the gaps weren't scored.", "properties": {"barrier for electrons": {"bar": "missed, with only four measured junctions against the six needed, which were 0.18 eV off on barriers that average 0.33", "least_change_taken_as_resolved": "0.35 eV"}, "barrier for holes": {"bar": "missed, with an error in a change of 0.25 eV, or 0.09 without one junction with scandium, where predicting no change has 0.17 and the bar is half of that", "least_change_taken_as_resolved": "0.35 eV"}}, "failed": {"barrier for holes, counting one junction with scandium, which was then left out of the family": "an error in a change of 0.25 eV, against a bar of 0.09 and 0.17 for predicting no change"}}, "limits": "The atoms are at rest and the interfaces abrupt. Each layer is taken as coherent and uniform, whether or not it could be grown so. This method's gaps are mostly too small, by up to about 0.3 eV in cubic III–V compounds, 0.5 in cubic II–VI ones and 0.9 in ZnO, so it can close a narrow gap that is really open. In the first layer, the small cell lines indium up in a chain, which tends to lift and split its top valence levels. That is why the edges are from larger cells. The splitting and the structures that are shown, the superlattice's too, have the chain, and aren't the random alloy's. The random cells' standard errors are only from the scatter between them, and their edges aren't known to have converged with their size. The check against measurements was made without the larger cells, so it doesn't test that step.", "definition": "A barrier is the step in energy that a carrier meets in passing from the first layer into the second, as the mean of the superlattice's two interfaces. For electrons it is the second layer's conduction edge less the first's, and for holes the first layer's valence edge less the second's.", "barriers_eV": {"HSE06": {"electrons": 0.429, "holes": 0.052}, "HSE06 with spin–orbit coupling": {"electrons": 0.429, "holes": 0.047}}, "alignment_as_calculated": "of type I, with both carriers in the first layer, though its smaller barrier is near enough to zero for the method's error to change the type", "first_layer": {"material": "In0.1875Ga0.8125N", "cell": "one special quasirandom structure of 32 atoms, and 6 random cells of 256 for its edges", "unstrained_a_by_Vegards_law_A": 3.25, "mean_strain_in_plane_percent": -0.99, "strain_along_growth_axis_percent": 0.75, "mean_tensile_stress_in_plane_GPa": -3.8, "mean_bond_lengths_A": {"Ga–N": 1.953, "In–N": 2.1}, "band_gap_eV": {"HSE06": 2.571, "HSE06 with spin–orbit coupling": 2.577}, "standard_errors_of_the_random_cells_mean_eV": {"valence_edge": 0.006, "conduction_edge": 0.003, "gap": 0.008}, "small_cells_HSE06_valleys_above_its_own_conduction_edge_eV": {"Γ": [0.0], "U": [2.51, 2.56, 2.51], "M": [3.32, 3.53, 3.32], "K": [3.64]}, "small_cells_r2SCAN_splitting_of_top_two_valence_bands_by_strain_and_its_low_symmetry_eV": 0.124, "small_cells_own_highest_level_above_the_valence_edge_eV": 0.081, "structure_before_relaxing": {"cell_A": [[10.418, 0.0, 0.0], [0.0, 6.46, 0.0], [0.0, -3.23, 5.663]], "symbols": ["In", "N", "Ga", "N", "Ga", "N", "Ga", "N", "In", "N", "Ga", "N", "Ga", "N", "In", "N", "Ga", "N", "Ga", "N", "Ga", "N", "Ga", "N", "Ga", "N", "Ga", "N", "Ga", "N", "Ga", "N"], "positions_A": [[1.302, 0.0, 1.888], [3.256, 0.0, 1.888], [3.907, 1.615, 0.944], [0.651, 1.615, 0.944], [1.302, -1.615, 4.719], [3.256, -1.615, 4.719], [3.907, 0.0, 3.775], [0.651, 0.0, 3.775], [1.302, 3.23, 1.888], [3.256, 3.23, 1.888], [3.907, 4.845, 0.944], [0.651, 4.845, 0.944], [1.302, 1.615, 4.719], [3.256, 1.615, 4.719], [3.907, 3.23, 3.775], [0.651, 3.23, 3.775], [6.511, 0.0, 1.888], [8.465, 0.0, 1.888], [9.116, 1.615, 0.944], [5.86, 1.615, 0.944], [6.511, -1.615, 4.719], [8.465, -1.615, 4.719], [9.116, 0.0, 3.775], [5.86, 0.0, 3.775], [6.511, 3.23, 1.888], [8.465, 3.23, 1.888], [9.116, 4.845, 0.944], [5.86, 4.845, 0.944], [6.511, 1.615, 4.719], [8.465, 1.615, 4.719], [9.116, 3.23, 3.775], [5.86, 3.23, 3.775]]}, "structure_after_relaxing": {"cell_A": [[10.418, 0.0, 0.0], [0.0, 6.46, 0.0], [0.0, -3.23, 5.671]], "symbols": ["In", "N", "Ga", "N", "Ga", "N", "Ga", "N", "In", "N", "Ga", "N", "Ga", "N", "In", "N", "Ga", "N", "Ga", "N", "Ga", "N", "Ga", "N", "Ga", "N", "Ga", "N", "Ga", "N", "Ga", "N"], "positions_A": [[1.314, 0.0, 1.896], [3.447, -0.001, 1.897], [3.973, 1.624, 0.921], [0.521, 1.599, 0.828], [1.24, -1.598, 4.748], [3.202, -1.516, 4.8], [3.92, -0.001, 3.813], [0.592, 0.001, 3.874], [1.259, 3.231, 1.877], [3.376, 3.229, 1.781], [3.972, 4.834, 0.92], [0.521, 4.862, 0.827], [1.241, 1.599, 4.748], [3.202, 1.515, 4.8], [3.917, 3.23, 3.804], [0.619, 3.231, 3.888], [6.493, -0.001, 1.898], [8.448, 0.001, 1.911], [9.034, 1.607, 0.927], [5.923, 1.616, 0.921], [6.539, -1.604, 4.72], [8.465, -1.607, 4.722], [9.074, 0.002, 3.79], [5.878, -0.001, 3.785], [6.542, 3.229, 1.879], [8.49, 3.231, 1.9], [9.034, 4.855, 0.928], [5.923, 4.842, 0.922], [6.539, 1.603, 4.721], [8.465, 1.609, 4.723], [9.075, 3.231, 3.798], [6.033, 3.229, 3.771]]}}, "second_layer": {"material": "GaN", "cell": "four atoms", "unstrained_a_by_Vegards_law_A": 3.182, "mean_strain_in_plane_percent": 1.02, "strain_along_growth_axis_percent": -0.72, "mean_tensile_stress_in_plane_GPa": 3.9, "mean_bond_lengths_A": {"Ga–N": 1.955}, "band_gap_eV": {"HSE06": 3.052, "HSE06 with spin–orbit coupling": 3.052}, "HSE06_valleys_above_conduction_edge_eV": {"Γ": [0.0], "U": [2.27, 2.16, 2.27], "M": [3.36, 2.95, 3.36], "K": [3.2]}, "r2SCAN_splitting_of_top_two_valence_bands_eV": 0.108, "structure_before_relaxing": {"cell_A": [[5.209, 0.0, 0.0], [0.0, 3.23, 0.0], [0.0, -1.615, 2.739]], "symbols": ["Ga", "N", "Ga", "N"], "positions_A": [[1.302, 0.0, 1.826], [3.256, 0.0, 1.826], [3.907, 1.615, 0.913], [0.651, 1.615, 0.913]]}, "structure_after_relaxing": {"cell_A": [[5.209, 0.0, 0.0], [0.0, 3.23, 0.0], [0.0, -1.615, 2.736]], "symbols": ["Ga", "N", "Ga", "N"], "positions_A": [[1.298, 0.0, 1.82], [3.259, 0.0, 1.812], [3.903, 1.615, 0.915], [0.655, 1.615, 0.924]]}}, "superlattice_before_relaxing": {"cell_A": [[10.418, 0.0, 0.0], [0.0, 6.46, 0.0], [0.0, 0.0, 22.286]], "symbols": ["In", "N", "Ga", "N", "Ga", "N", "Ga", "N", "In", "N", "Ga", "N", "Ga", "N", "In", "N", "Ga", "N", "Ga", "N", "Ga", "N", "Ga", "N", "Ga", "N", "Ga", "N", "Ga", "N", "Ga", "N", "In", "N", "Ga", "N", "Ga", "N", "Ga", "N", "In", "N", "Ga", "N", "Ga", "N", "In", "N", "Ga", "N", "Ga", "N", "Ga", "N", "Ga", "N", "Ga", "N", "Ga", "N", "Ga", "N", "Ga", "N", "Ga", "N", "Ga", "N", "Ga", "N", "Ga", "N", "Ga", "N", "Ga", "N", "Ga", "N", "Ga", "N", "Ga", "N", "Ga", "N", "Ga", "N", "Ga", "N", "Ga", "N", "Ga", "N", "Ga", "N", "Ga", "N", "Ga", "N", "Ga", "N", "Ga", "N", "Ga", "N", "Ga", "N", "Ga", "N", "Ga", "N", "Ga", "N", "Ga", "N", "Ga", "N", "Ga", "N", "Ga", "N", "Ga", "N", "Ga", "N", "Ga", "N", "Ga", "N"], "positions_A": [[1.314, 0.0, 1.896], [3.447, 6.459, 1.897], [3.973, 1.624, 0.921], [0.521, 1.599, 0.828], [1.24, 4.862, 4.748], [3.202, 4.944, 4.8], [3.92, 6.459, 3.813], [0.592, 0.001, 3.874], [1.259, 3.231, 1.877], [3.376, 3.229, 1.781], [3.972, 4.834, 0.92], [0.521, 4.862, 0.827], [1.241, 1.599, 4.748], [3.202, 1.515, 4.8], [3.917, 3.23, 3.804], [0.619, 3.231, 3.888], [6.493, 6.459, 1.898], [8.448, 0.001, 1.911], [9.034, 1.607, 0.927], [5.923, 1.616, 0.921], [6.539, 4.856, 4.72], [8.465, 4.853, 4.722], [9.074, 0.002, 3.79], [5.878, 6.459, 3.785], [6.542, 3.229, 1.879], [8.49, 3.231, 1.9], [9.034, 4.855, 0.928], [5.923, 4.842, 0.922], [6.539, 1.603, 4.721], [8.465, 1.609, 4.723], [9.075, 3.231, 3.798], [6.033, 3.229, 3.771], [1.314, 3.23, 7.567], [3.447, 3.229, 7.569], [3.973, 4.854, 6.592], [0.521, 4.829, 6.499], [1.24, 1.632, 10.42], [3.202, 1.714, 10.472], [3.92, 3.229, 9.484], [0.592, 3.231, 9.545], [1.259, 0.001, 7.548], [3.376, 6.459, 7.453], [3.972, 1.604, 6.591], [0.521, 1.632, 6.498], [1.241, 4.829, 10.419], [3.202, 4.745, 10.471], [3.917, 6.46, 9.475], [0.619, 0.001, 9.559], [6.493, 3.229, 7.569], [8.448, 3.231, 7.582], [9.034, 4.837, 6.599], [5.923, 4.846, 6.593], [6.539, 1.626, 10.391], [8.465, 1.623, 10.393], [9.074, 3.232, 9.461], [5.878, 3.229, 9.456], [6.542, 6.459, 7.55], [8.49, 0.001, 7.572], [9.034, 1.625, 6.6], [5.923, 1.612, 6.593], [6.539, 4.833, 10.392], [8.465, 4.839, 10.394], [9.075, 0.001, 9.47], [6.033, 6.459, 9.442], [1.298, -0.0, 13.163], [3.259, -0.0, 13.154], [3.903, 1.615, 12.258], [0.655, 1.615, 12.267], [1.298, 4.845, 15.899], [3.259, 4.845, 15.89], [3.903, -0.0, 14.994], [0.655, -0.0, 15.002], [1.298, 3.23, 18.634], [3.259, 3.23, 18.626], [3.903, 4.845, 17.729], [0.655, 4.845, 17.738], [1.298, 1.615, 21.37], [3.259, 1.615, 21.361], [3.903, 3.23, 20.465], [0.655, 3.23, 20.474], [1.298, 3.23, 13.163], [3.259, 3.23, 13.154], [3.903, 4.845, 12.258], [0.655, 4.845, 12.267], [1.298, 1.615, 15.899], [3.259, 1.615, 15.89], [3.903, 3.23, 14.994], [0.655, 3.23, 15.002], [1.298, -0.0, 18.634], [3.259, -0.0, 18.626], [3.903, 1.615, 17.729], [0.655, 1.615, 17.738], [1.298, 4.845, 21.37], [3.259, 4.845, 21.361], [3.903, -0.0, 20.465], [0.655, -0.0, 20.474], [6.508, -0.0, 13.163], [8.468, -0.0, 13.154], [9.112, 1.615, 12.258], [5.864, 1.615, 12.267], [6.508, 4.845, 15.899], [8.468, 4.845, 15.89], [9.112, -0.0, 14.994], [5.864, -0.0, 15.002], [6.508, 3.23, 18.634], [8.468, 3.23, 18.626], [9.112, 4.845, 17.729], [5.864, 4.845, 17.738], [6.508, 1.615, 21.37], [8.468, 1.615, 21.361], [9.112, 3.23, 20.465], [5.864, 3.23, 20.474], [6.508, 3.23, 13.163], [8.468, 3.23, 13.154], [9.112, 4.845, 12.258], [5.864, 4.845, 12.267], [6.508, 1.615, 15.899], [8.468, 1.615, 15.89], [9.112, 3.23, 14.994], [5.864, 3.23, 15.002], [6.508, -0.0, 18.634], [8.468, -0.0, 18.626], [9.112, 1.615, 17.729], [5.864, 1.615, 17.738], [6.508, 4.845, 21.37], [8.468, 4.845, 21.361], [9.112, -0.0, 20.465], [5.864, -0.0, 20.474]]}, "superlattice_after_relaxing": {"cell_A": [[10.418, 0.0, 0.0], [0.0, 6.46, 0.0], [0.0, 0.0, 22.286]], "symbols": ["In", "N", "Ga", "N", "Ga", "N", "Ga", "N", "In", "N", "Ga", "N", "Ga", "N", "In", "N", "Ga", "N", "Ga", "N", "Ga", "N", "Ga", "N", "Ga", "N", "Ga", "N", "Ga", "N", "Ga", "N", "In", "N", "Ga", "N", "Ga", "N", "Ga", "N", "In", "N", "Ga", "N", "Ga", "N", "In", "N", "Ga", "N", "Ga", "N", "Ga", "N", "Ga", "N", "Ga", "N", "Ga", "N", "Ga", "N", "Ga", "N", "Ga", "N", "Ga", "N", "Ga", "N", "Ga", "N", "Ga", "N", "Ga", "N", "Ga", "N", "Ga", "N", "Ga", "N", "Ga", "N", "Ga", "N", "Ga", "N", "Ga", "N", "Ga", "N", "Ga", "N", "Ga", "N", "Ga", "N", "Ga", "N", "Ga", "N", "Ga", "N", "Ga", "N", "Ga", "N", "Ga", "N", "Ga", "N", "Ga", "N", "Ga", "N", "Ga", "N", "Ga", "N", "Ga", "N", "Ga", "N", "Ga", "N", "Ga", "N"], "positions_A": [[1.312, -0.0, 1.887], [3.443, 6.46, 1.917], [3.981, 1.6, 0.918], [0.537, 1.595, 0.785], [1.253, 4.862, 4.758], [3.211, 4.938, 4.797], [3.925, 6.46, 3.822], [0.604, -0.0, 3.877], [1.255, 3.23, 1.856], [3.374, 3.23, 1.738], [3.981, 4.86, 0.918], [0.537, 4.865, 0.785], [1.253, 1.598, 4.758], [3.211, 1.522, 4.797], [3.914, 3.23, 3.775], [0.635, 3.23, 3.885], [6.507, 6.46, 1.934], [8.466, -0.0, 1.934], [9.046, 1.603, 0.947], [5.93, 1.615, 0.977], [6.544, 4.855, 4.732], [8.473, 4.85, 4.731], [9.086, 0.0, 3.806], [5.884, 6.46, 3.809], [6.555, 3.23, 1.909], [8.51, 3.23, 1.919], [9.046, 4.856, 0.947], [5.93, 4.845, 0.977], [6.544, 1.605, 4.732], [8.473, 1.61, 4.731], [9.09, 3.23, 3.811], [6.032, 3.23, 3.79], [1.314, 3.23, 7.602], [3.445, 3.23, 7.561], [3.973, 4.855, 6.591], [0.537, 4.831, 6.518], [1.253, 1.637, 10.474], [3.2, 1.728, 10.448], [3.93, 3.23, 9.466], [0.588, 3.23, 9.594], [1.261, -0.0, 7.59], [3.377, 6.46, 7.459], [3.973, 1.606, 6.591], [0.537, 1.629, 6.518], [1.253, 4.823, 10.474], [3.2, 4.732, 10.448], [3.925, 6.46, 9.485], [0.62, -0.0, 9.621], [6.501, 3.23, 7.559], [8.458, 3.23, 7.574], [9.048, 4.837, 6.601], [5.925, 4.848, 6.597], [6.54, 1.629, 10.372], [8.479, 1.624, 10.381], [9.075, 3.23, 9.449], [5.889, 3.23, 9.437], [6.549, 6.46, 7.545], [8.501, 0.0, 7.569], [9.048, 1.623, 6.601], [5.925, 1.612, 6.597], [6.54, 4.831, 10.372], [8.479, 4.837, 10.381], [9.076, 0.0, 9.465], [6.042, 6.46, 9.429], [1.291, 0.0, 13.172], [3.257, 0.0, 13.135], [3.891, 1.639, 12.259], [0.638, 1.618, 12.305], [1.291, 4.846, 15.891], [3.256, 4.849, 15.891], [3.898, 0.0, 14.984], [0.647, -0.0, 15.003], [1.293, 3.23, 18.606], [3.258, 3.23, 18.631], [3.902, 4.846, 17.73], [0.647, 4.844, 17.719], [1.287, 1.609, 21.317], [3.26, 1.601, 21.38], [3.892, 3.23, 20.481], [0.654, 3.23, 20.43], [1.291, 3.23, 13.186], [3.252, 3.23, 13.185], [3.891, 4.821, 12.259], [0.638, 4.842, 12.305], [1.291, 1.614, 15.891], [3.256, 1.612, 15.891], [3.902, 3.23, 15.007], [0.642, 3.23, 15.011], [1.293, -0.0, 18.601], [3.256, 0.0, 18.621], [3.902, 1.615, 17.73], [0.647, 1.616, 17.719], [1.287, 4.851, 21.317], [3.26, 4.859, 21.38], [3.897, 0.0, 20.46], [0.649, -0.0, 20.42], [6.495, 0.0, 13.127], [8.455, 0.0, 13.129], [9.101, 1.618, 12.236], [5.856, 1.617, 12.212], [6.502, 4.846, 15.888], [8.461, 4.846, 15.882], [9.102, 0.0, 14.978], [5.86, 0.0, 14.977], [6.501, 3.23, 18.645], [8.462, 3.23, 18.632], [9.104, 4.845, 17.727], [5.863, 4.845, 17.735], [6.505, 1.614, 21.39], [8.449, 1.614, 21.374], [9.11, 3.23, 20.477], [5.852, 3.23, 20.493], [6.497, 3.23, 13.134], [8.455, 3.23, 13.136], [9.101, 4.842, 12.236], [5.856, 4.843, 12.212], [6.502, 1.614, 15.888], [8.461, 1.614, 15.882], [9.1, 3.23, 14.983], [5.862, 3.23, 14.983], [6.503, -0.0, 18.642], [8.462, 0.0, 18.629], [9.104, 1.615, 17.727], [5.863, 1.615, 17.735], [6.505, 4.846, 21.39], [8.449, 4.846, 21.374], [9.108, 0.0, 20.472], [5.855, -0.0, 20.488]]}, "run_times": ["r²SCAN+rVV10 relaxation of the 32-atom cell in our DFT code (32 atoms): 33 s on 16 vCPUs (Intel Xeon).", "HSE06 levels of the 32-atom cell in our DFT code (32 atoms): 23 s on 16 vCPUs (AMD EPYC).", "r²SCAN+rVV10 relaxation of a random cell of 256 atoms in our DFT code, 6 runs (256 atoms): 135 to 304 s each on 32 vCPUs (AMD EPYC, Intel Xeon).", "HSE06 levels of a random cell of 256 atoms in our DFT code, 6 runs (256 atoms): 141 to 456 s each on 32 vCPUs (AMD EPYC, Intel Xeon)."]}